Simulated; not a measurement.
{"subject": "Diffusion of one Hf adatom on bare wurtzite ZnO(10-10)", "series": ["Adatoms on bare wurtzite ZnO(10-10), in which the adatom changes", "Hf adatoms on bare faces of compounds and semiconductors, in which the substrate changes"], "substrate": "The cell has Zn₆₄O₆₄ and one adatom, in 12.90 × 10.39 Å at 90°, and is 24.8 Å high. The slab was cut from the bulk crystal, with 4 bilayers, of which the lowest 2 are held. Its back is bare. Its lattice constants are r²SCAN+rVV10's. The clean slab was relaxed in each semilocal method, also from one random shake, which found nothing lower by over 0.02 eV.", "method": {"r²SCAN+rVV10": "Plane-wave PAW in the DFT code, with a cutoff of 570 eV (the middle of a smooth one), 2 × 2 k-points shifted off Γ, Gaussian smearing of 0.01 eV extrapolated to zero, and a dipole correction. Spin is collinear, with a free moment. Each site and saddle is converged to 0.03 eV/Å on DFT's own forces, and each saddle's DFT curvature along its path is negative or nearly zero, unless a doubt says otherwise. Forces had an SCF tolerance of 1e-6 eV an atom, which is looser than the default. Each energy had the default, and the program's search for lower electronic states.", "rev-vdW-DF2": "Converged in the same way in the same cell, with a cutoff of 510 eV. r²SCAN+rVV10's points didn't give its barriers, so it had a search of its own, from those paths.", "PBEsol": "Converged in the same way in the same cell, with a cutoff of 510 eV. Its points began at r²SCAN+rVV10's, and it had no search of its own for other sites or paths.", "HSE06+D3(BJ)": "Single points on r²SCAN+rVV10's structures, at 510 eV, with the search for lower electronic states. D3 has its published weights, under which its coefficients can jump along a path, so the barriers are HSE06's without it. Only each route's highest saddle was repeated.", "search": "The learned potential PET-MAD-S v1.6.0 and then PET-OMat-S v1.0.0, corrected to this case's 31 r²SCAN+rVV10 points, proposed the structures. From 18 unlike places it found 2 sites and traced 4 paths between sites. Exchange with the surface's atoms isn't covered. Every energy here is DFT's, but which sites a saddle joins, and the stability of each point in other directions, rest on that corrected potential. One more round let routes stop at minima beneath the surface that lie above the lowest site, and gave no clearly lower route on the corrected potential.", "left_out": "The energies have no zero-point or thermal part, and no spin–orbit coupling. The cell is neutral, and the surface has no defects but those named."}, "known_errors": ["Against 87 measured barriers on flat faces, mostly of metals, r²SCAN+rVV10's median error is 26% (0.08 eV), more often too high than too low, which misses our mark of 20%. Between cases that share an adatom or a substrate and differ by over 0.1 eV, it has the right order in 169 of 186 pairs, with a mean error of 47% of the mean difference. The measurements have errors too, and those of different laboratories sometimes differ severalfold. Only 9 of them aren't on metals (Ge(001), Si(001), TiO2(110), graphene), and there the median error is 31% (0.09 eV), or 26% in PBEsol.", "Against 26 measured adsorption energies of metal atoms, nearly all on metals, r²SCAN+rVV10's median error is 26% (0.53 eV; always guessing the measured median gives 15%), and it binds too strongly in 21. That misses our mark of 10%.", "A harder search from other starts, begun on another potential, was made for 19 random cases of this sort (4 slower ones, on the less symmetric faces above all, had not ended, and may do worse). It changed 1 of 18 barriers by over 0.03 eV (+0.12 eV), and 3 more had a value in only one of the searches. Rearranged structures are only met by chance, and it met one over 0.1 eV below the usual search's lowest in 4 of those cases. In one its lowest site was 0.1 eV (3%) lower.", "Thicker or wider slabs of this sort weren't tried with an adatom."], "meanings": "An adsorption energy is from the clean slab and the free atom, and is negative where the atom binds. A barrier for hopping is the highest saddle on the lowest route that was found from the adatom's lowest site to a copy of it, less that site's energy. A structure counts as rearranged, and not as a site, if an atom of the slab has left its place, or if the adatom lies over 2 Å below where it would touch the slab from above (by covalent radii).", "doubts": ["Some of these results are doubtful; see the notes after them."], "energies_eV": {"barrier for hopping, in the easiest direction": {"r²SCAN+rVV10": 1.487, "PBEsol": 1.787, "HSE06": 1.391}, "adsorption energy": {"r²SCAN+rVV10": -5.684, "PBEsol": -6.239, "HSE06+D3(BJ)": -5.208}, "adsorption energy in the rearranged structure": {"r²SCAN+rVV10": -8.254}}, "not_found": ["rev-vdW-DF2 has no barrier for hopping in the easiest direction, as the starts that were followed sank or reacted on the learned potential. That is no proof that DFT has no site on the surface.", "r²SCAN+rVV10 has no barrier for hopping in any other direction, as the paths that were tried lead down into a rearranged structure."], "agreement_between_methods": ["The barrier for hopping spans 0.396 eV among these 3 methods, or 25% of their mean size.", "The adsorption energy spans 1.031 eV among these 3 methods, or 18% of their mean size.", "They agree on the sign of each energy that more than one of them gives."], "routes_in_r²SCAN+rVV10": {"barrier for hopping, in the easiest direction": "The route runs along [1-210]. On the corrected potential the route has 2 moves, of 2.0 and 1.3 Å, and advances by (-3.2, 0.0) Å."}, "sites_and_saddles_in_r²SCAN+rVV10": {"lowest site": {"nearest_neighbours_A": "1 O at 1.86, 1 O at 1.93, 1 Zn at 2.74", "height_over_the_clean_slab's_outermost_atom_A": 1.48, "most_displaced_atom_of_the_slab": "Zn, by 1.23 Å, with its neighbours 1 O at 2.04, 1 O at 2.09, 1 O at 2.19, 1 Hf at 2.74 Å", "adatom's_Bader_charge_e": 1.59, "adatom's_Hirshfeld_moment_muB": 0.61, "highest_filled_and_lowest_empty_level_at_the_sampled_k_points_from_the_vacuum_eV": {"HSE06+D3(BJ)": [-3.73, -3.58]}, "atoms_around_the_adatom_A": "Hf 0.00 0.00 0.00; O 1.01 0.93 -1.26; O -1.67 0.20 -0.94; Zn 0.94 -2.33 -1.10; Zn -0.60 1.23 -2.48; Zn -2.19 -1.47 -1.78; O -0.59 -2.15 -2.50; Zn 2.66 1.17 -2.32; O -0.62 3.16 -2.38; O 2.53 -2.15 -2.36"}, "saddle of the hop in the easiest direction": {"energy_over_the_lowest_site_eV": 1.487, "nearest_neighbours_A": "1 O at 1.83, 1 Zn at 2.69", "height_over_the_clean_slab's_outermost_atom_A": 1.75, "most_displaced_atom_of_the_slab": "Zn, by 1.22 Å, with its neighbours 2 O at 2.03, 1 O at 2.09, 1 Hf at 2.69 Å", "adatom's_Bader_charge_e": 1.11, "adatom's_Hirshfeld_moment_muB": 0.53, "highest_filled_and_lowest_empty_level_at_the_sampled_k_points_from_the_vacuum_eV": {"HSE06+D3(BJ)": [-3.36, -3.19]}, "adatom's_rough_share_of_the_motion_along_the_path": 0.94, "atoms_around_the_adatom_A": "Hf 0.00 0.00 0.00; O -0.01 0.95 -1.57; Zn -0.01 -2.25 -1.48; Zn 1.66 1.30 -2.66; Zn -1.67 1.30 -2.66; O 3.17 0.65 -1.71; O -3.19 0.65 -1.71; O 1.59 -2.02 -2.70; O -1.61 -2.02 -2.70; Zn 3.17 -1.18 -2.07; Zn -3.18 -1.18 -2.07"}, "rearranged structure": {"energy_over_the_lowest_site_eV": -2.57, "nearest_neighbours_A": "1 O at 1.93, 1 O at 1.94, 1 O at 1.99, 1 O at 2.31", "height_over_the_clean_slab's_outermost_atom_A": 0.04, "most_displaced_atom_of_the_slab": "Zn, by 3.65 Å, with its neighbours 1 O at 1.98, 1 Zn at 2.53, 1 Zn at 2.75, 1 O at 2.96, 1 O at 2.98, 1 Hf at 3.09 Å", "adatom's_Bader_charge_e": 2.46, "adatom's_Hirshfeld_moment_muB": 0.0, "highest_filled_and_lowest_empty_level_at_the_sampled_k_points_from_the_vacuum_eV": {"r²SCAN+rVV10": [-3.59, -3.19]}, "atoms_around_the_adatom_A": "Hf 0.00 0.00 0.00; O 1.50 -0.19 -1.19; O -0.09 1.93 -0.05; O -1.74 -0.21 -0.94; O -0.07 -2.31 -0.04; Zn 1.62 -2.23 -1.15; Zn -1.92 -2.21 -0.97; Zn 2.40 -1.40 1.35; Zn 3.11 0.61 -0.02; Zn 1.42 3.01 -0.86; Zn 1.49 0.54 -3.06; Zn -1.75 0.46 -2.94; Zn -1.64 3.00 -0.82; Zn -3.43 0.66 -0.37; O -0.14 -0.24 -3.77; O 3.04 2.46 -0.02; O 1.46 2.46 -2.78; O -1.73 2.40 -2.74; O -3.28 2.45 0.00; O 3.03 -2.79 0.10"}}, "clean_surface": {"band_edges_on_a_Γ_centred_2x2_mesh_from_the_vacuum_eV": {"r²SCAN+rVV10": [-5.91, -4.65], "HSE06+D3(BJ)": [-6.7, -4.17]}, "the_same_at_the_k_points_of_the_adatom's_runs,_which_can_miss_the_edges": {"r²SCAN+rVV10": [-6.07, -4.2], "HSE06+D3(BJ)": [-6.86, -3.74]}}, "free_atom": {"moment_muB": {"r²SCAN+rVV10": 2.0, "rev-vdW-DF2": 2.0, "PBEsol": 2.0, "HSE06+D3(BJ)": 2.0}}, "notes_on_the_results": {"doubts": ["The search met a structure in which the atom has gone beneath the surface, or displaced or reacted with its atoms, and which is 2.57 eV lower in r²SCAN+rVV10. So any barriers are those of a metastable adatom, and the barrier to that structure, which wasn't calculated, may be lower.", "In r²SCAN+rVV10 a path between sites that is lower than the hop leads down into a rearranged structure, on the corrected potential. It wasn't counted as a hop, so the atom may well sink or react before it hops, and no rates are given.", "For the saddle of the hop in the easiest direction, the program warned in HSE06+D3(BJ) that D3's coefficients switch near this geometry, which affects the adsorption energy.", "For the lowest site, the program warned in HSE06+D3(BJ) that the gap may close between the k-points."]}, "run_times": ["r²SCAN+rVV10 relaxation of a clean slab (128 atoms): 177 s on 16 vCPUs (AMD EPYC).", "search for sites and paths on the learned potential PET-MAD-S v1.6.0 (129 atoms): 472 s on 16 vCPUs (AMD EPYC).", "r²SCAN+rVV10 single points that steer the search in the DFT code, 7 runs (129 atoms): 29 to 45 s each on one H100.", "search for sites and paths on the learned potential PET-OMat-S v1.0.0, corrected to the DFT points so far, 8 runs (129 atoms): 102 to 930 s each on 16 vCPUs (AMD EPYC, Intel Xeon).", "r²SCAN+rVV10 points that settle a minimum, and its search for lower states, in the DFT code, 3 runs (129 atoms): 49 to 73 s each on one H100.", "r²SCAN+rVV10 points that settle a saddle, and its search for lower states, in the DFT code, 2 runs (129 atoms): 55 to 115 s each on one H100.", "r²SCAN+rVV10 single point of a clean slab, with the search for lower states, in the DFT code (128 atoms): 124 s on 16 vCPUs (AMD EPYC).", "r²SCAN+rVV10 states of a free atom in the DFT code (1 atoms): 61 s on 8 vCPUs (AMD EPYC).", "r²SCAN+rVV10 single point of a clean slab, for its band edges, in the DFT code (128 atoms): 7 s on one H200.", "r²SCAN+rVV10 single points for the adatom's vibrations in the DFT code, 2 runs (129 atoms): 35 to 48 s each on one H100.", "rev-vdW-DF2 relaxation of a clean slab, 2 runs (128 atoms): 33 to 136 s each on 16 vCPUs (AMD EPYC).", "rev-vdW-DF2 single point of a clean slab, with the search for lower states, in the DFT code (128 atoms): 88 s on 16 vCPUs (AMD EPYC).", "rev-vdW-DF2 states of a free atom in the DFT code (1 atoms): 42 s on 8 vCPUs (AMD EPYC).", "rev-vdW-DF2 points that settle a saddle, and its search for lower states, in the DFT code, 2 runs (129 atoms): 49 to 51 s each on one H100.", "rev-vdW-DF2 points that settle a minimum, and its search for lower states, in the DFT code, 4 runs (129 atoms): 34 to 98 s each on one H100.", "rev-vdW-DF2 single points that steer the search in the DFT code, 7 runs (129 atoms): 17 to 30 s each on one H100.", "PBEsol relaxation of a clean slab, 2 runs (128 atoms): 18 to 107 s each on 16 vCPUs (AMD EPYC).", "PBEsol single point of a clean slab, with the search for lower states, in the DFT code (128 atoms): 101 s on 16 vCPUs (AMD EPYC).", "PBEsol states of a free atom in the DFT code (1 atoms): 37 s on 8 vCPUs (AMD EPYC).", "PBEsol points that settle a saddle, and its search for lower states, in the DFT code (129 atoms): 62 s on one H100.", "PBEsol points that settle a minimum, and its search for lower states, in the DFT code (129 atoms): 49 s on one H100.", "HSE06+D3(BJ) single point of a clean slab, with the search for lower states, in the DFT code (128 atoms): 51 s on one H200.", "HSE06+D3(BJ) states of a free atom in the DFT code (1 atoms): 104 s on 8 vCPUs (AMD EPYC).", "HSE06+D3(BJ) single point of a clean slab, for its band edges, in the DFT code (128 atoms): 11 s on one H200.", "HSE06+D3(BJ) single points, with the search for lower states, in the DFT code (129 atoms): 184 s on one H100."]}